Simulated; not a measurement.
{"formula": "NiRu4Ga5", "space_group": "P4/mmm", "property": "Bader charges", "method": {"name": "r²SCAN, with Bader's analysis of the density", "program": "our DFT code", "known_error": "In our tests on over 100 crystals, our DFT code's and VASP's mean charges of an element differed by 0.01 e in the median, and by about 0.3 e at most, in perchlorates, where our DFT code's match a calculation with all the electrons."}, "notes": ["Sites are numbered by element in the order of the structure's list, and are given only where an element's atoms differ by 0.05 e or more.", "A Bader charge is not an oxidation state: in a salt it's usually smaller, and in an alloy it also counts how the atoms share the space.", "Our own script averages the atoms' charges, and gives any maximum of the density on a bond between two like atoms of a non-metal or metalloid to those atoms.", "Electrons between the atoms, as in an electride, count as an atom's unless the density has a maximum there."], "structure": {"cell": {"a": 3, "c": 14.666}, "sites": [["Ni", "1a", 0, 0, 0], ["Ru", "2g", 0, 0, 0.1921], ["Ru", "2g", 0, 0, 0.398], ["Ga", "1d", 0.5, 0.5, 0.5], ["Ga", "2h", 0.5, 0.5, 0.0956], ["Ga", "2h", 0.5, 0.5, 0.2962]], "relaxed_in": "r²SCAN", "starting_structure": "a calculated one from the Alexandria database"}, "values": {"mean_charges_e": {"Ni": -0.28, "Ru": -0.59, "Ga": 0.53}, "charges_of_unlike_sites_e": {"Ga1": 0.57, "Ga2": 0.47, "Ga3": 0.57}, "mean_basin_volumes_Å3": {"Ni": 12.3, "Ru": 16.1, "Ga": 11.0}}, "ground_state": {"method": "r²SCAN", "program": "our DFT code", "energy_above_hull_meV_per_atom": 29, "magnetic_order": "none"}, "run_times": {"this_property": ["Our DFT code, r²SCAN single point with Bader charges (10 atoms, 676 k-points): 36 s on 4 vCPUs (AMD EPYC)."]}}